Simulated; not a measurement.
{"formula": "Cd7ZnTe8", "space_group": "F-43m", "property": "point defect", "of": {"defect": "interstitial H"}, "method": {"name": "DD-RSH-CAM supercell at one k-point, with the atoms held where r²SCAN+rVV10 left them after a search in PBEsol, and corrected for its size", "program": "VASP 6.6.1, with our DFT code for the band gap and the permittivities, and pydefect 0.10.1 for the correction", "known_error": "Hydrogen's levels were 0.13 eV from measured ones on average in eight semiconductors."}, "notes": ["Charges from +1 to −1 were calculated, in a supercell of 64 atoms whose images lie 12.9 Å apart. There, at one mean-value k-point, away from Γ, VASP relaxed twelve defect structures with PBEsol, and then, with r²SCAN+rVV10, the best at each charge that the defect held. A relaxation stops, often at its first step in the second functional, once it is predicted to gain under 4 meV more in the first or 8 meV in the second, and that gain is counted. One that runs out of steps may have up to 50 meV left. The size correction (after Kumagai and Oba) uses a static permittivity of 10.5.", "VASP then ran DD-RSH-CAM on four of the defect's structures and on the perfect cell, with the atoms held. Those are the states that were stable in r²SCAN or might become so, and the hybrid hasn't tested any other charge. The valence-band top is the perfect cell's highest level, moved by r²SCAN's step from its k-point to the true top, and the gap of 2.0 eV is DD-RSH-CAM's by our DFT code. These values leave out spin–orbit coupling, which narrows the ground state's gap by 0.26 eV. DD-RSH-CAM's share of exact exchange falls from 100% at short range to 13% at long range, which is the inverse of the crystal's electronic permittivity, and is half way between at 0.4 Å.", "Only its likeliest places were calculated, so a lower one may have been missed. Only the nearest neighbours are listed, so longer bonds may be left out.", "The remaining notes are on the crystal's structure and ground state.", "Without spin–orbit coupling, a narrow gap in r²SCAN+rVV10 of a compound of Sb, Te, Hg or Tl can be too wide as well as too narrow.", "With spin–orbit coupling a gap in r²SCAN+rVV10 is usually too narrow, so it needn't be nearer the real one than the gap without."], "caution": "The crystal's structure or ground state is in some doubt; see the notes after the results.", "values": {"host_band_gap_eV": 2.01, "stable_charges": [1, -1], "transition_levels": [{"charges": "+1/-1", "above_valence_band_eV": 1.37, "below_conduction_band_eV": 0.64}]}, "structure": {"cell": {"a": 12.924}, "sites": [["Cd", "4a", 0, 0, 0], ["Cd", "24g", 0.0015, 0.25, 0.25], ["Zn", "4b", 0.5, 0.5, 0.5], ["Te", "16e", 0.3804, 0.3804, 0.3804], ["Te", "16e", 0.8749, 0.8749, 0.8749]], "relaxed_in": "r²SCAN+rVV10", "starting_structure": "an ordered model of a disordered alloy, made by putting other elements into a structure from the Materials Project or the Crystallography Open Database and relaxing it with the learned potential PET-OMat"}, "ground_state": {"method": "r²SCAN+rVV10", "program": "our DFT code", "energy_above_hull_meV_per_atom": 7, "magnetic_order": "none"}, "notes_on_the_results": {"notes": ["As the Fermi level rises through the gap, the defect's charge goes from +1 to −1. (+1/−1) lies 1.37 eV above the valence-band top and 0.64 eV below the conduction-band bottom. It takes more than one electron at once (negative U), and there the charge 0 lies 0.43 eV higher.", "Counting from the valence-band top, the study from r²SCAN+rVV10's energies, in HSE06's gap of 1.6 eV, has (+1/−1) at 1.02 eV. That puts (+1/−1) 0.59 eV below HSE06's conduction-band bottom.", "At a charge of +1, it has 1 Te at 1.69 Å. At a charge of −1, it has 1 Zn at 1.60 Å, and one Zn atom has moved 1.4 Å towards it.", "The remaining notes are on the crystal's structure and ground state.", "The ground state's band edges weren't searched for again with spin–orbit coupling, so its gap with that may be too wide."]}, "run_times": {"this_property": ["Our DFT code, r²SCAN DFPT permittivity and Born charges with their ground state (16 atoms, 4×4×4 k-mesh, 4×4×4 k-mesh for the density and further k-points of its own for the field's response): 60 s on 16 vCPUs (AMD EPYC).", "Our DFT code, RPA@r²SCAN dielectric matrix at one q-point with its ground state (16 atoms, 1 k-point, 2,251 empty bands, 100 eV screening cutoff): 69 s on 16 vCPUs (AMD EPYC).", "Our DFT code, DD-RSH-CAM single point (16 atoms, 3×3×3 k-mesh): 85 s on 16 vCPUs (AMD EPYC).", "Our DFT code, r²SCAN single point, 2 runs (16 atoms): 9 s (16 k-points) and 15 s (4×4×4 k-mesh) on 4 vCPUs (AMD EPYC).", "Our DFT code, r²SCAN single point with band energies, 3 runs (16 atoms): from 8 s (16 k-points, bands at 2 k-points) to 26 s (16 k-points, bands at 22 k-points) on 4 vCPUs (AMD EPYC), summing to 53 s.", "Our DFT code, HSE06 single point (16 atoms, 3×3×3 k-mesh): 67 s on 16 vCPUs (AMD EPYC).", "Our DFT code, r²SCAN DFPT Γ-point phonons, permittivity and Born charges with their ground state (16 atoms, 4×4×4 k-mesh, 4×4×4 k-mesh for the density and further k-points of its own for the field's response): 3.0 min on 16 vCPUs (AMD EPYC).", "pydefect, finite-size charge corrections, 19 runs: 2 to 4 s each on 4 vCPUs (AMD EPYC), summing to 45 s.", "Its runs, timed or not, include those on the perfect crystal, and the semilocal search for the defect's structures."]}}